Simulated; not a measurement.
{"formula": "Ca3Cu6(PO4)8", "space_group": "P1", "property": "magnetic ground state among collinear orders", "method": {"name": "r²SCAN", "program": "dft", "known_error": "On oxides and halides that come out as metals without a U in our tests, it told rightly whether a magnet has a net moment or is an antiferromagnet in 25 of 44, and gave moments to 32 of 38 that have no magnetic order. Its competing phases and elements may have used any of our builds. Put on one zero, their energies agreed within 0.13 meV per atom in nine of ten, but about one magnetic run in fifty ended in another state."}, "notes": ["The moments are spins alone, and a site's is that within a sphere whose radius is about 0.4 of its atom's shortest bond.", "A label such as Cu2 counts that element's sites, in the structure's order.", "Without a U, r²SCAN can turn an insulating oxide or halide with moments into a metal.", "r²SCAN can give a metal moments that are too large, or that the real one lacks, and can choose the wrong order."], "caution": "Some of these results are doubtful; see the notes after them.", "structure": {"cell": {"a": 4.811, "b": 9.079, "c": 14.501, "alpha": 85.28, "beta": 89.38, "gamma": 88.83}, "sites": [["Ca", "1a", 0, 0, 0], ["Ca", "1a", 0.0102, 0.9461, 0.7234], ["Ca", "1a", 0.4973, 0.5088, 0.4793], ["Cu", "1a", 0.0252, 0.3437, 0.8549], ["Cu", "1a", 0.4627, 0.8449, 0.353], ["Cu", "1a", 0.482, 0.4881, 0.9863], ["Cu", "1a", 0.5069, 0.1789, 0.5999], ["Cu", "1a", 0.9579, 0.6507, 0.1129], ["Cu", "1a", 0.9642, 1.0187, 0.4719], ["P", "1a", -0.0086, 0.3253, 0.0669], ["P", "1a", -0.0009, 0.3771, 0.6421], ["P", "1a", 0.4517, 0.8647, 0.5665], ["P", "1a", 0.4581, 0.8565, 0.1417], ["P", "1a", 0.4722, 0.1103, 0.8203], ["P", "1a", 0.4771, 0.172, 0.3837], ["P", "1a", 0.9812, 0.6292, 0.3245], ["P", "1a", 0.9728, 0.6502, 0.9004], ["O", "1a", 0.0343, 0.5715, 0.2281], ["O", "1a", 0.0571, 0.2584, 0.9726], ["O", "1a", 0.053, 0.2017, 0.137], ["O", "1a", 0.0949, 0.7865, 0.3319], ["O", "1a", 0.1047, 0.5129, 0.3929], ["O", "1a", 0.1429, 0.8431, 0.1297], ["O", "1a", 0.1692, 0.4716, 0.0646], ["O", "1a", 0.1695, 0.1234, 0.3819], ["O", "1a", 0.2781, 0.594, 0.8957], ["O", "1a", 0.2661, 1.0128, 0.5508], ["O", "1a", 0.3127, 0.3654, 0.6167], ["O", "1a", 0.2948, -0.0039, 0.873], ["O", "1a", 0.3586, 0.7826, 0.6537], ["O", "1a", 0.3781, 0.2735, 0.83], ["O", "1a", 0.4192, 0.776, 0.4811], ["O", "1a", 0.4345, 0.0763, 0.7165], ["O", "1a", 0.5279, 0.9184, 0.2356], ["O", "1a", 0.5587, 0.2492, 0.4711], ["O", "1a", 0.5275, 0.2703, 0.2985], ["O", "1a", 0.5766, 0.6979, 0.1359], ["O", "1a", 0.5662, 0.97, 0.0685], ["O", "1a", 0.6677, 0.648, 0.3444], ["O", "1a", 0.6559, 0.021, 0.3938], ["O", "1a", 0.6846, 0.3793, 0.0739], ["O", "1a", 0.753, 0.9251, 0.5726], ["O", "1a", 0.7933, 0.5028, 0.907], ["O", "1a", 0.78, 0.1006, 0.8432], ["O", "1a", 0.8615, 0.494, 0.5779], ["O", "1a", 0.886, 0.2188, 0.6354], ["O", "1a", 0.9007, 0.7504, 0.8177], ["O", "1a", 0.9085, 0.7286, 0.989], ["O", "1a", 0.9547, 0.4265, 0.7407]], "relaxed_in": "r²SCAN", "starting_structure": "a calculated one from the Materials Project"}, "values": {"magnetic_order": "ferromagnetic", "kind_of_order_is_decided_in_this_method": false, "net_moment_μB_per_formula_unit": 1.48, "magnetisation_T": 0.027, "site_moments_μB": {"Cu2": -0.08, "Cu4": 0.87, "Cu5": 0.04, "Cu6": 0.28, "O6": 0.05, "O8": -0.06, "O10": 0.05, "O11": 0.16, "O16": 0.1, "O18": 0.06, "O19": -0.15, "O20": -0.11, "O22": -0.09, "O25": 0.05, "O28": 0.04, "O29": 0.14}, "spin_polarisation_at_fermi_level_percent": -20, "list_of_orders": [{"order": "parallel spins", "energy_meV_per_magnetic_atom": -1.5}, {"order": "spins opposed in none of the Cu4–Cu4 pairs at 4.81 Å, all at 9.08 Å and all at 14.50 Å", "energy_meV_per_magnetic_atom": -0.2}, {"order": "spins opposed in none of the Cu4–Cu4 pairs at 4.81 Å, none at 9.08 Å and all at 14.50 Å", "energy_meV_per_magnetic_atom": 0.1}, {"order": "parallel spins with another filling of the orbitals", "energy_meV_per_magnetic_atom": 15.3}, {"order": "spins opposed in all of the Cu4–Cu4 pairs at 4.81 Å, all at 9.08 Å and all at 14.50 Å", "energy_meV_per_magnetic_atom": 26}]}, "ground_state": {"method": "r²SCAN", "program": "dft", "energy_above_hull_meV_per_atom": 140}, "notes_on_the_results": {"notes": ["By their coarse meshes of k-points, the list's energies can be several meV off.", "The polarisation is averaged over about 0.1 eV, and is negative since it favours the minority spin.", "The crystal's relaxation moved far from the starting structure.", "The magnetic order is undecided, since the lowest states are too close to rank with confidence. One of them has opposed spins and no net moment, and the values are for another.", "This is the lowest state found from 16 collinear starts. The list's distances and energies, per magnetic atom, are from rougher runs with fewer k-points, on the structure relaxed from parallel spins. With the full k-points, and relaxed only where that promised a gain, the best other state lies 0.8 meV per magnetic atom higher. The list leaves out further states, from +16.4 up. The atoms that count as magnetic here are 1/6 of the Cu.", "It isn't a half-metal: the majority spin has a gap of 0.21 eV, but the Fermi level lies 0.11 eV below it."]}}